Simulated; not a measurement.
{"formula": "BaO", "space_group": "P6_3/mmc", "property": "band gap", "method": {"name": "HSE06, without phonons or spin–orbit coupling, but for the values that name the coupling", "program": "dft", "known_error": "In our tests on 150 semiconductors to which it gave 1 to 4 eV, HSE06 missed the measured gap by 0.3 eV on average, and was up to about 1 eV too narrow in ionic ones."}, "notes": ["The remaining notes are on the crystal's structure and ground state.", "A real form can lie above another if it is made at high pressure or temperature. DFT can also misrank two forms, as r²SCAN puts rutile above anatase, and hcp Co above bcc."], "structure": {"cell": {"a": 3.787, "c": 6.617}, "sites": [["Ba", "2c", "1/3", "2/3", 0.25], ["O", "2a", 0, 0, 0]], "relaxed_in": "r²SCAN", "starting_structure": "a calculated one from the Materials Project"}, "values": {"band_gap_eV": 3.8, "gap_type": "indirect", "valence_top_at": "Γ", "conduction_bottom_at": "M", "least_direct_gap_eV": 3.84, "least_direct_gap_at": "M", "band_gap_with_spin_orbit_eV": 3.8}, "measured": ["Measured on BaO (rocksalt, Fm-3m): band gap 4.0 eV.", "Measured on BaO (NaCl structure, Fm-3m): band gap 3.98 eV (2 K, direct, at X).", "Measured on BaO (NaCl type, Fm-3m): smallest direct gap 3.98 eV (single crystal, 2 K, direct gap at X point)."], "ground_state": {"method": "r²SCAN", "program": "dft", "energy_above_hull_meV_per_atom": 15, "band_gap_eV": 2.9, "magnetic_order": "none"}, "notes_on_the_results": {"notes": ["Spin–orbit coupling doesn't change the gap in r²SCAN on this structure, and so is taken not to change HSE06's.", "The remaining notes are on the crystal's structure and ground state.", "The crystal lies 15 meV per atom above another structure of this formula, a measured one (COD 9008599) in space group Fm-3m."]}, "run_times": {"this_property": ["HSE06 single point with band energies (4 atoms, 144 k-points, bands at 1 k-point): 12 s on 16 vCPUs (AMD EPYC).", "r²SCAN+SOC single point with band energies (4 atoms, 144 k-points, with a search for the band edges): 27 s on 4 vCPUs (Intel Xeon).", "Together these used 5.0 vCPU-minutes.", "Of these, the runs added for a study of the band edges with spin–orbit coupling used 1.8 vCPU-minutes."]}}